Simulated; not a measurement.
{"formula": "GaAl7N8", "space_group": "Cm", "property": "band gap's change with temperature", "method": {"name": "the non-adiabatic theory of Allen, Heine and Cardona, with r²SCAN's electrons and harmonic phonons from displaced atoms in a supercell, and a learned potential's thermal expansion", "program": "VASP 6.6.1, with our DFT code for the Born charges, the electronic permittivity and the expansion's effect on the gap; UPET 0.3.1 for the learned potentials; phonopy 4.13.0 to test the phonons; and our own scripts for the force constants, the longest polar waves, Fröhlich's estimate and the expansion", "known_error": "In our tests on tetrahedral group IV, III–V and II–VI semiconductors, 12 slopes near 300 K were typically 12% off measurement, mostly too gentle, and 15 zero-point shifts 40% off (most against the values in Miglio et al., arXiv:2011.12765), mostly too large in size, but other crystals may err far more: in LiH the method missed nearly all of the gap's measured fall from 0 to 300 K."}, "notes": ["Each shift, and each change of the cell, is from the static crystal, whose atoms are at rest. A band edge's shift is positive upward in energy. The edges' wave vectors are the ground state's, and a real or warm crystal may order its valleys otherwise. Excitons, spin–orbit coupling and the phonons' anharmonicity are left out.", "The thermal expansion is by the quasi-harmonic approximation to first order, in the learned potential PET-OMAD, on a structure that the potential relaxed and DFT didn't. Its strains are put on the cell that is given, and DFT gives their effect on the gap.", "Such potentials' expansions are typically 10 to 20% off measurement, and sometimes far more, and they often err on which axis expands more.", "The phonons were calculated in one supercell, of 64 atoms and with one wave vector for its electrons, and interpolated to a mesh of 12×12×12, with a correction for longer polar waves.", "A broadening of the levels by 20 meV leaves the polar phonons' part of the slope unsure by about 20%, and usually too steep.", "The interpolation has the atoms' dipoles but not their quadrupoles, which overstates the piezoelectric coupling to sound, and can steepen the gap's fall by a few hundredths of a meV/K.", "Fröhlich's binding, αħω, is what the field of the polar phonons alone would give a carrier at its band edge, and is only for comparison. Its mass is the square of the mean of √m over directions and over the edge's bands, a polar phonon's energy from the edge.", "The gap at 300 K is the ground state's gap plus the shift, so it has that gap's error.", "The remaining notes are on the crystal's structure and ground state.", "The gap in r²SCAN is typically 20 to 30% too narrow, by our tests."], "structure": {"cell": {"a": 10.018, "b": 6.231, "c": 7.364, "beta": 132.88}, "sites": [["Ga", "2a", 0, 0, 0], ["Al", "2a", 0.0854, 0, 0.6667], ["Al", "2a", 0.5012, 0, 0.0005], ["Al", "2a", 0.5827, 0, 0.666], ["Al", "4b", 0.2511, 0.2502, 0.5007], ["Al", "4b", 0.3348, 0.2494, 0.1681], ["N", "2a", 0.3109, 0, 0.0007], ["N", "2a", 0.3929, 0, 0.6667], ["N", "2a", 0.8053, 0, 1], ["N", "2a", 0.8928, 0, 0.6602], ["N", "4b", 0.0613, 0.2506, 0.5007], ["N", "4b", 0.1471, 0.2547, 0.1709]], "relaxed_in": "r²SCAN", "starting_structure": "an ordered model of a disordered alloy, made by putting other elements into a structure from the Materials Project or the Crystallography Open Database and relaxing it with the learned potential PET-OMat"}, "values": {"slope_at_300_K_meV_per_K": -0.5, "zero_point_shift_meV": -428, "shift_at_300_K_meV": -495, "change_from_0_to_300_K_meV": -67, "band_gap_at_300_K_in_r²SCAN_eV": 3.97, "by_vibrations_at_a_fixed_lattice": {"slope_at_300_K_meV_per_K": -0.4, "zero_point_shift_meV": -352, "shift_at_300_K_meV": -408}, "by_thermal_expansion": {"slope_at_300_K_meV_per_K": -0.1, "zero_point_shift_meV": -76, "shift_at_300_K_meV": -87}, "valence_edge_at_a_fixed_lattice": {"slope_at_300_K_meV_per_K": 0.18, "zero_point_shift_meV": 189, "shift_at_300_K_meV": 214}, "conduction_edge_at_a_fixed_lattice": {"slope_at_300_K_meV_per_K": -0.22, "zero_point_shift_meV": -163, "shift_at_300_K_meV": -194}, "frohlich_coupling": {"hole": 1.5, "electron": 0.68}, "frohlich_binding_meV": {"hole": 162, "electron": 75}, "frohlich_mass_m_e": {"hole": 1.5, "electron": 0.31}, "mean_electronic_permittivity": 4.3, "mean_static_permittivity": 8.3, "mean_polar_phonon_meV": 110, "mean_phonon_meV": 64, "rms_displacement_along_one_axis_pm": {"N": {"0 K": 4.7, "300 K": 5.8}, "Al": {"0 K": 4.1, "300 K": 5.5}, "Ga": {"0 K": 3.4, "300 K": 5.5}}, "volume_change_in_a_learned_potential_percent": {"0 K": 0.87, "300 K": 0.99}, "axes_change_at_300_K_in_a_learned_potential_percent": {"a": 0.31, "b": 0.35, "c": 0.31}}, "ground_state": {"method": "r²SCAN", "program": "our DFT code", "energy_above_hull_meV_per_atom": 3, "band_gap_eV": 4.47, "magnetic_order": "none"}, "notes_on_the_results": {"notes": ["A second learned potential, PET-MAD, gives its own expansion, likewise of a structure that it relaxed, which moves the gap by −81 meV at 0 K and −94 meV at 300 K, with a slope of −0.108 meV/K.", "Halving that mesh moves the shifts at 0 and 300 K by 18 and 14 meV, and the slope by 0.02 meV/K.", "In VASP's runs for the vibrations, the gap between the wave vectors of the ground state's edges is 4.48 eV before any shift."]}, "run_times": {"this_property": ["Our DFT code, r²SCAN single point (16 atoms, 63 k-points): 10 s on 4 vCPUs (AMD EPYC).", "Our DFT code, r²SCAN single point, 7 runs (16 atoms, 245 k-points): 7 to 9 s each on 16 vCPUs (AMD EPYC), summing to 57 s.", "Our DFT code, r²SCAN DFPT permittivity and Born charges with their ground state (16 atoms, 63 k-points, 63-point k-mesh for the density and further k-points of its own for the field's response): 26 s on 4 vCPUs (Intel Xeon 6975P-C).", "The learned potential PET-OMAD, relaxation, and quasi-harmonic phonons in supercells (16-atom unit cell): 82 s on 16 vCPUs (AMD EPYC).", "Our DFT code, r²SCAN single point with band energies, 6 runs (16 atoms, 63 k-points, bands at 63 k-points): 19 s each on 4 vCPUs (AMD EPYC), summing to 1.9 min.", "Our DFT code, r²SCAN single point with band energies (16 atoms, 63 k-points, bands at 63 k-points): 8 s on 16 vCPUs (AMD EPYC).", "The learned potential PET-MAD, relaxation, and quasi-harmonic phonons in supercells (16-atom unit cell): 2.8 min on 16 vCPUs (AMD EPYC)."]}}